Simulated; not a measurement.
{"formula": "LuCo2Ge2", "space_group": "I4/mmm", "property": "phonon-limited electrical resistivity", "method": {"name": "An attempt at harmonic phonons and their coupling to the electrons by linear response in r²SCAN, without spin–orbit coupling, and then at the Boltzmann equation, whose result our own script scales to the converged plasma energy", "program": "dft", "known_error": "In our tests it gave 0.35 to 1.6 times the measured resistivities of 37 compounds, and typically 0.85 times."}, "caution": "Some of these results are doubtful; see the notes after them.", "values": {"resistivity_300K_microohm_cm": null}, "structure": {"cell": {"a": 3.892, "c": 9.997}, "sites": [["Lu", "2a", 0, 0, 0], ["Co", "4d", 0, 0.5, 0.25], ["Ge", "4e", 0, 0, 0.3745]], "relaxed_in": "r²SCAN", "starting_structure": "a calculated one from the Materials Project"}, "ground_state": {"method": "r²SCAN", "program": "dft", "energy_above_hull_meV_per_atom": 0, "magnetic_order": "antiferromagnetic"}, "notes_on_the_results": {"notes": ["No value is given. The ground state has moments, which a run in PBEsol didn't keep, and this calculation is of the crystal without them.", "The run's numbers follow all the same. They may be far off.", "The DFT code relaxed the crystal again in r²SCAN, where its volume is 0.8% smaller. Linear response gave its harmonic phonons and their coupling to the electrons, on a mesh that stands for a supercell 12 Å wide. The electrons' smearing of 0.4 eV, with which the phonons were calculated, can hide a weak charge-density wave. For the sums over the Fermi surface, the phonons and their coupling were interpolated onto a much denser mesh.", "By the Boltzmann equation, phonons give a perfect crystal 15.3 μΩ cm at 300 K, as the inverse of its mean conductivity. It is 22.4 in the plane of a and b, and 9.37 along c.", "Carriers, in r²SCAN: a plasma energy of 4.02 eV, 0.38 states per eV per atom at the Fermi level, and a root mean square speed of 0.49 × 10⁶ m/s. The plasma energy is a root mean square over directions. It is 3.26 in the plane of a and b, and 5.22 along c.", "Scattering: λ = 0.20, and λ_tr = 0.21 with each collision counted by how much it turns the current. Half of λ_tr comes from phonons under 15.2 meV. The lifetime, by Drude's formula, is 19.8 fs.", "In μΩ cm, the resistivity is 1207 λ_tr over the square of the plasma energy in eV, times 0.95 for how fully 300 K excites the phonons, and times 1.00 for the rest: the current favours the states that scatter least, and the bands change within kT of the Fermi level. With only the temperature and the phonons' excitation changed, as in Ziman's formula, it rises by 0.364% per K at 300 K, and falls to 2.45 μΩ cm at 77 K, where that formula errs high. Half of the resistivity at 77 K comes from phonons under 12.1 meV.", "The mean free path, weighted by the current, is 10.8 nm. A square wire 8 nm wide along c, the best of three directions at right angles, would have 18.9 μΩ cm, if its walls scatter every electron diffusely. Wires in other directions may differ: in our two tests on cubic metals, they gave up to 7% more in NiAl, and about twice as much in ReO₃.", "By Drude's formula, the resistivity is scaled from the plasma energy on the Fermi surface's mesh to the converged one. The mean free path isn't scaled, and its change with the mesh isn't given. With an eighth of the points on the mesh for the Fermi surface, the resistivity comes out 2% lower, and changes by up to 2% along single directions, and the wire's differs by 1%. The density of states on the mesh for the Fermi surface is 4% below the converged one, so λ is probably about as much too low. The figure that is given for the states at the Fermi level is the converged one, and not the mesh's. The phonons' own mesh wasn't refined. The phonons were calculated directly at none of the wavevectors that would double the primitive cell, so an instability there could be missed.", "The remaining notes are on the crystal's structure and ground state.", "DFT often gives a metal weak moments that the real one lacks, so this one's may not be real."]}, "run_times": {"this_property": ["r²SCAN single point, 2 runs (5 atoms): 6 s (128 k-points) and 9 s (1,125 k-points) on 4 vCPUs (AMD EPYC).", "r²SCAN relaxation (5 atoms, 512 k-points, 6 steps): 13 s on 4 vCPUs (AMD EPYC).", "r²SCAN DFPT electron–phonon coupling with its ground state, Boltzmann resistivity and Eliashberg equations (5 atoms, 9×9×9 k-mesh, 3×3×3 q-mesh, 22×22×22 fine k- and q-mesh): 16 min on 60 vCPUs (Intel Xeon).", "Together these used 16 vCPU-hours."]}}